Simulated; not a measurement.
{"formula": "FeNi2Pt3", "space_group": "Cmmm", "property": "orbital make-up of the electronic states", "method": {"name": "r²SCAN, with Löwdin's projections of the states", "program": "our DFT code", "known_error": "In our tests on 61 crystals, our DFT code and VASP agreed within 0.05 eV on a centre and 1 point on a share nine times in ten, but another choice of orbitals often changes a share by 10 to 60% of itself, and typically moves a centre by 0.1 eV, or by 0.3 for an early metal's d and 0.7 for a metal's p."}, "notes": ["Our DFT code projects the states on free atoms' orbitals, made orthogonal by Löwdin's method, and our own script averages over energy, so counts and shares are approximate.", "A shell's centre is the mean energy of the middle 80% of its filled states, over all its element's atoms, and its marks are the means around their 10% and 90% points. Its count includes its share of the bonds, so a formally empty shell has one too.", "Energies are from the Fermi level, and states are counted down to −12 eV. A shell may have gaps between its marks, so its centre is a mean and needn't be a level. Weight in a distant band can pull a mark far out, and the centre too.", "Densities of states are of both spins, and are converged to about 5%, except beside narrow peaks and in dips. Those at the Fermi level are averaged over about 0.1 eV, so beside a steep edge they take in its tail.", "The rest of the states lies in shells that aren't named, such as most elements' outer s, or in no orbital, as between the atoms. Most metals' empty p shells aren't projected on, so their neighbours' counts and shares take in part of that weight.", "These states are calculated without spin–orbit coupling, which would split Pt 5d.", "The remaining notes are on the crystal's structure and ground state.", "r²SCAN puts the magnetic metals Cr, Fe and Co too low in energy beside many of their compounds, so one that has been made can seem unstable, most of all where that element is among its competing phases.", "r²SCAN can give a metal moments that are too large, or that the real one lacks, and can choose the wrong order."], "structure": {"cell": {"a": 3.851, "b": 11.576, "c": 7.21}, "sites": [["Fe", "4i", 0, 0.3414, 0], ["Ni", "2a", 0, 0, 0], ["Ni", "2d", 0, 0, 0.5], ["Ni", "4j", 0, 0.3279, 0.5], ["Pt", "4l", 0, 0.5, 0.2564], ["Pt", "8n", 0, 0.1669, 0.246]], "relaxed_in": "r²SCAN", "starting_structure": "a calculated one from the Alexandria database"}, "values": {"filled_shells": {"Fe 3d": {"electrons_per_atom": 6.4, "centre_eV": -3.88, "lower_mark_eV": -6.0, "upper_mark_eV": -1.2}, "Ni 3d": {"electrons_per_atom": 8.7, "centre_eV": -1.98, "lower_mark_eV": -4.3, "upper_mark_eV": -0.6}, "Pt 5d": {"electrons_per_atom": 9.0, "centre_eV": -3.77, "lower_mark_eV": -6.1, "upper_mark_eV": -1.1}}, "states_at_the_fermi_level_per_eV_per_atom": 0.74, "mean_states_per_eV_per_atom_in_ranges_from_the_fermi_level": {"−1.5 to 0 eV": 1.41, "−0.3 to 0 eV": 0.86, "0 to 0.3 eV": 0.71, "0 to 1.5 eV": 0.77}, "shares_at_the_fermi_level_percent": {"Ni 3d": 52, "Pt 5d": 28, "Fe 3d": 8, "the rest": 12}, "states_at_the_fermi_level_per_eV_per_atom_of_its_element": {"Fe 3d": 0.37, "Ni 3d": 1.15, "Pt 5d": 0.41}}, "ground_state": {"method": "r²SCAN", "program": "our DFT code", "energy_above_hull_meV_per_atom": 22, "magnetic_order": "ferromagnetic"}, "notes_on_the_results": {"notes": ["Within 1.5 eV of the Fermi level the density of states, per eV and atom and averaged over about 0.1 eV, is highest (2.02) at −1.40 eV. Within 1.5 eV of the Fermi level it is lowest (0.55) at the upper end of that range."]}, "run_times": {"this_property": ["Our DFT code, r²SCAN single point with density of states (12 atoms, 500 k-points, 2,916-point k-mesh for the density of states, spin-polarised): 2.5 min on 16 vCPUs (AMD EPYC)."]}}